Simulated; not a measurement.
{"formula": "Ba2InSe4", "space_group": "P2_1/m", "property": "Bader charges", "method": {"name": "r²SCAN+rVV10, with Bader's analysis of the density", "program": "our DFT code", "known_error": "In our tests on over 100 crystals, our DFT code's and VASP's mean charges of an element differed by 0.01 e in the median, and by about 0.3 e at most, in perchlorates, where our DFT code's match a calculation with all the electrons."}, "notes": ["Sites are numbered by element in the order of the structure's list, and are given only where an element's atoms differ by 0.05 e or more.", "A Bader charge is not an oxidation state: in a salt it's usually smaller, and in an alloy it also counts how the atoms share the space.", "Our own script averages the atoms' charges, and gives any maximum of the density on a bond between two like atoms of a non-metal or metalloid to those atoms.", "Electrons between the atoms, as in an electride, count as an atom's unless the density has a maximum there."], "structure": {"cell": {"a": 7.746, "b": 6.269, "c": 9.426, "beta": 107.98}, "sites": [["Ba", "2e", 0.2268, 0.25, 0.4371], ["Ba", "2e", 0.2612, 0.25, 0.9352], ["In", "2e", 0.7626, 0.25, 0.8144], ["Se", "2e", 0.9194, 0.25, 0.0938], ["Se", "2e", 0.9277, 0.25, 0.619], ["Se", "4f", 0.4917, 0.5201, 0.7388]], "relaxed_in": "r²SCAN+rVV10", "starting_structure": "a calculated one from the Alexandria database"}, "values": {"mean_charges_e": {"Ba": 1.46, "In": 1.03, "Se": -0.99}, "charges_of_unlike_sites_e": {"Se1": -1.11, "Se2": -1.12, "Se3": -0.87}, "mean_basin_volumes_Å3": {"Ba": 27.2, "In": 19.1, "Se": 36.0}}, "ground_state": {"method": "r²SCAN+rVV10", "program": "our DFT code", "energy_above_hull_meV_per_atom": 45, "magnetic_order": "none"}, "notes_on_the_results": {"notes": ["The remaining notes are on the crystal's structure and ground state.", "Another structure of this formula, one built by analogy with a form of Ba₂InS₄, in space group P-1, lies 43 meV per atom below the crystal."]}, "run_times": {"this_property": ["Our DFT code, r²SCAN+rVV10 single point with Bader charges (14 atoms, 200 k-points): 31 s on 16 vCPUs (AMD EPYC)."]}}